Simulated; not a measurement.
{"formula": "Pb5Al3F19", "space_group": "I4cm", "property": "Bader charges", "method": {"name": "r²SCAN, with Bader's analysis of the density", "program": "our DFT code", "known_error": "In our tests on over 100 crystals, our DFT code's and VASP's mean charges of an element differed by 0.01 e in the median, and by about 0.3 e at most, in perchlorates, where our DFT code's match a calculation with all the electrons."}, "notes": ["Sites are numbered by element in the order of the structure's list, and are given only where an element's atoms differ by 0.05 e or more.", "A Bader charge is not an oxidation state: in a salt it's usually smaller, and in an alloy it also counts how the atoms share the space.", "Our own script averages the atoms' charges, and gives any maximum of the density on a bond between two like atoms of a non-metal or metalloid to those atoms.", "The values leave out spin–orbit coupling.", "The remaining notes are on the crystal's structure and ground state.", "Without spin–orbit coupling, the gap in r²SCAN of a halide of Tl or Pb is typically about 10% too narrow.", "With spin–orbit coupling a gap in r²SCAN is usually too narrow, so it needn't be nearer the real one than the gap without."], "caution": "The crystal's structure or ground state is in some doubt; see the notes after the results.", "values": {"mean_charges_e": {"Pb": 1.65, "Al": 2.64, "F": -0.85}, "charges_of_unlike_sites_e": {"F1": -0.91, "F2": -0.85, "F3": -0.78, "F4": -0.86, "F5": -0.87, "F6": -0.85, "F7": -0.85}, "mean_basin_volumes_Å3": {"Pb": 20.8, "Al": 3.0, "F": 13.6}}, "structure": {"cell": {"a": 14.113, "c": 7.445}, "sites": [["Pb", "4b", 0.5, 0, 0], ["Pb", "16d", 0.0747, 0.2234, 0.1165], ["Al", "4a", 0, 0, 0.4456], ["Al", "8c", 0.1609, 0.6609, 0.1543], ["F", "4a", 0, 0, 0.1998], ["F", "8c", 0.0782, 0.5782, 0.2498], ["F", "8c", 0.1165, 0.6165, 0.6251], ["F", "8c", 0.2443, 0.7443, 0.071], ["F", "16d", 0.0529, 0.1148, 0.4537], ["F", "16d", 0.067, 0.3069, 0.4955], ["F", "16d", 0.1132, 0.2488, 0.8052]], "relaxed_in": "r²SCAN", "starting_structure": "a measured one from the Crystallography Open Database"}, "ground_state": {"method": "r²SCAN", "program": "our DFT code", "energy_above_hull_meV_per_atom": 2, "magnetic_order": "none"}, "notes_on_the_results": {"notes": ["The remaining notes are on the crystal's structure and ground state.", "The ground state's band edges weren't searched for again with spin–orbit coupling, so its gap with that may be too wide."]}, "run_times": {"this_property": ["Our DFT code, r²SCAN single point with Bader charges (54 atoms, 81 k-points): 38 s on 16 vCPUs (AMD EPYC)."]}}